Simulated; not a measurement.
{"formula": "Y4SnN3", "space_group": "P6_3/mmc", "property": "electric field gradients and quadrupole couplings", "method": {"name": "r²SCAN", "program": "dft", "known_error": "In our tests on 74 crystals, 83 quadrupole couplings of various elements lay typically 10% from the measured ones, and within 25% four times in five, though small ones can be far off."}, "notes": ["The gradients are for atoms at rest. Vzz is the tensor's principal value of largest size. A coupling is the size of eQVzz/h, for the isotope's tabulated quadrupole moment Q (Stone, IAEA, INDC(NDS)-0833, 2021). A site's number counts its element's sites in the structure's order.", "Spin–orbit coupling is left out, which can move the gradients at and beside Sn. In our tests it moved some heavy elements' by next to nothing, and Bi's in Bi₂Se₃ by over half."], "caution": "Some of these results are doubtful; see the notes after them.", "structure": {"cell": {"a": 3.506, "c": 26.522}, "sites": [["Y", "4e", 0, 0, 0.1547], ["Y", "4f", "1/3", "2/3", 0.0514], ["Sn", "2c", "1/3", "2/3", 0.25], ["N", "2a", 0, 0, 0], ["N", "4f", "1/3", "2/3", 0.6086]], "relaxed_in": "r²SCAN", "starting_structure": "a calculated one from the Open Quantum Materials Database"}, "values": {"sites": {"Y1": {"Vzz_1e21_V_per_m2": 1.98, "asymmetry": 0.0}, "Y2": {"Vzz_1e21_V_per_m2": 0.32, "asymmetry": 0.0}, "Sn": {"Vzz_1e21_V_per_m2": -35.0, "asymmetry": 0.0}, "N1": {"Vzz_1e21_V_per_m2": 0.45, "asymmetry": 0.0, "Vzz_axis": "along c", "isotope": "14N", "quadrupole_coupling_size_MHz": 0.221, "highest_NQR_line_MHz": 0.166}, "N2": {"Vzz_1e21_V_per_m2": 0.31, "asymmetry": 0.0, "Vzz_axis": "along c", "isotope": "14N", "quadrupole_coupling_size_MHz": 0.153, "highest_NQR_line_MHz": 0.115}}}, "ground_state": {"method": "r²SCAN", "program": "dft", "energy_above_hull_meV_per_atom": 35, "magnetic_order": "none"}, "notes_on_the_results": {"notes": ["By Löwdin's projections, N1's p orbital along the axis of Vzz holds 1.41 electrons, and the two across it 1.43 each on average; N2's p orbital along the axis of Vzz holds 1.41 electrons, and the two across it 1.42 each on average. These counts move charge from anions to cations, so they compare only between sites with like neighbours, and to about 0.03 electron. In our tests an imbalance of under 0.2 electron followed the gradient poorly.", "At Y1, Y2 and Sn, a coarser mesh of k-points may change the gradient by up to a quarter, or by 0.04 × 10²¹ V/m² where it is small."]}, "run_times": {"this_property": ["r²SCAN single point with electric field gradients (16 atoms, 972 k-points): 12 s on 16 vCPUs (AMD EPYC).", "r²SCAN single point with electric field gradients (16 atoms, 392 k-points): 22 s on 4 vCPUs (AMD EPYC).", "r²SCAN single point (16 atoms, 392 k-points): 30 s on 4 vCPUs (AMD EPYC).", "Together these used 6.7 vCPU-minutes."]}}